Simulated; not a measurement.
{"formula": "Ag2GaBO4", "space_group": "I-4", "property": "point defect", "of": {"defect": "O vacancy"}, "method": {"name": "DD-RSH-CAM supercell at one k-point, with the atoms held where r²SCAN left them after a search in PBEsol, and corrected for its size", "program": "VASP 6.6.1, with our DFT code for the band gap and the permittivities, and pydefect 0.10.1 for the correction", "known_error": "Seven anion vacancies' levels were 0.2 eV from measured ones on average."}, "notes": ["Charges from +2 to 0 were calculated, in a supercell of 64 atoms whose images lie 9.8 Å apart. There, at one mean-value k-point, away from Γ, VASP relaxed five defect structures with PBEsol, and then, with r²SCAN, the best at each charge that the defect held. A relaxation stops, often at its first step in the second functional, once it is predicted to gain under 4 meV more in the first or 8 meV in the second, and that gain is counted. One that runs out of steps may have up to 50 meV left. The size correction (after Kumagai and Oba) uses a static permittivity of 10.7 to 11.7 by axis.", "In our tests on nine oxides of Zn, Cd or main-group metals, DD-RSH-CAM's gap was always wider than the measured one, by 0.7 eV on average. So this gap may be too wide, and levels may lie nearer one edge or both than is given.", "The remaining notes are on the crystal's structure and ground state.", "r²SCAN puts Cu's and Ag's filled d levels too high, so such a compound's gap is typically 0.8 to 1.5 eV too narrow, and can close."], "caution": "Some of these results are doubtful; see the notes after them.", "values": {"host_band_gap_eV": 3.21, "stable_charges": [2, 0], "further_charges_may_be_stable": true, "transition_levels": [{"charges": "+2/0", "above_valence_band_eV": 2.21, "below_conduction_band_eV": 1.0}]}, "structure": {"cell": {"a": 4.894, "c": 7.507}, "sites": [["Ag", "2a", 0, 0, 0], ["Ag", "2c", 0, 0.5, 0.25], ["Ga", "2b", 0, 0, 0.5], ["B", "2d", 0, 0.5, 0.75], ["O", "8g", 0.1277, 0.2842, 0.6385]], "relaxed_in": "r²SCAN", "starting_structure": "a calculated one from the Alexandria database"}, "ground_state": {"method": "r²SCAN", "program": "our DFT code", "energy_above_hull_meV_per_atom": 77, "magnetic_order": "none"}, "notes_on_the_results": {"notes": ["VASP then ran DD-RSH-CAM on three of the defect's structures and on the perfect cell, with the atoms held. Those are the states that were stable in r²SCAN or might become so, and the hybrid hasn't tested any other charge. The valence-band top is the perfect cell's highest level, moved by r²SCAN's step from its k-point to the true top, and the gap of 3.2 eV is DD-RSH-CAM's by our DFT code. DD-RSH-CAM's share of exact exchange falls from 100% at short range to 22% at long range, which is the inverse of the crystal's electronic permittivity, and is half way between at 0.3 Å.", "As the Fermi level rises through the gap, the defect's charge goes from +2 to 0. (+2/0) lies 2.21 eV above the valence-band top and 1.00 eV below the conduction-band bottom. It takes more than one electron at once (negative U), and there the charge +1 lies 0.25 eV higher. No negative state was found to be stable in the gap.", "Counting from the valence-band top, the study from r²SCAN's energies, in HSE06's gap of 2.1 eV, has (+2/0) at 1.31 eV. That puts (+2/0) 0.76 eV below HSE06's conduction-band bottom.", "At a charge of +2, its nearest B (at first 1.49 Å away) moves about 0.6 Å outwards. At a charge of 0, its nearest B (at first 1.49 Å away) moves about 0.55 Å outwards.", "At a charge of +2, DD-RSH-CAM leaves a force of 0.8 eV/Å, net of any in the perfect cell, on an atom, so that state might gain up to some tenths of an eV by relaxing.", "No run was made at a negative charge, since the search stops where PBEsol shows no level of the defect's own for more electrons, so such a state isn't ruled out."]}, "run_times": {"this_property": ["Our DFT code, r²SCAN DFPT permittivity and Born charges with their ground state (8 atoms, 245 k-points, further k-points of its own for the field's response): 79 s on 4 vCPUs (Intel Xeon Platinum 8488C).", "Our DFT code, RPA@r²SCAN dielectric matrix at one q-point with its ground state (8 atoms, 9 k-points, 807 empty bands, 150 eV screening cutoff): 12 s on 4 vCPUs (AMD EPYC).", "Our DFT code, DD-RSH-CAM single point (8 atoms, 6×6×6 k-mesh): 44 s on 16 vCPUs (Intel Xeon 6975P-C).", "Our DFT code, DD-RSH-CAM's screened stand-in single point with band energies (8 atoms, 6×6×6 k-mesh, bands at 2 k-points): 51 s on 16 vCPUs (Intel Xeon).", "Our DFT code, r²SCAN single point (8 atoms, 5×5×5 k-mesh): 5 s on 4 vCPUs (Intel Xeon 6975P-C).", "Our DFT code, HSE06 single point with band energies (8 atoms, 6×6×6 k-mesh, bands at 2 k-points): 30 s on 16 vCPUs (AMD EPYC).", "Our DFT code, r²SCAN single point with band energies (8 atoms, 6×6×6 k-mesh, bands at 4 k-points): 11 s on 4 vCPUs (Intel Xeon Platinum 8175M).", "Our DFT code, r²SCAN DFPT Γ-point phonons, permittivity and Born charges with their ground state (8 atoms, 245 k-points, further k-points of its own for the field's response): 1.9 min on 4 vCPUs (Intel Xeon 6975P-C).", "pydefect, finite-size charge corrections, 8 runs: 1 to 3 s each on 4 vCPUs, summing to 18 s.", "Its runs, timed or not, include those on the perfect crystal, and the semilocal search for the defect's structures."]}}